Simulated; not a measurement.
{"formula": "KHgF3", "space_group": "Pm-3m", "property": "infrared spectrum", "method": {"name": "r²SCAN, from the harmonic vibrations at Γ and the Born charges", "program": "dft", "known_error": "In our tests of r²SCAN on 200 measured infrared and Raman lines of 41 crystals, half of the frequencies were within 1.6% and nine in ten within 7%, soft ones worst, but no intensity was compared with a measurement."}, "notes": ["By symmetry, the optical modes are 3T1u, seen in infrared spectra alone; and T2u, seen in neither.", "The lines are at their harmonic, transverse frequencies, and a negative one is imaginary. Stability away from Γ wasn't calculated. Intensities are areas, averaged over directions and for a mole of the formula as it's written. A relative one has the largest as 100, and is null where symmetry forbids the line. Only the main shares of the kinetic energy are given.", "The values leave out spin–orbit coupling.", "The remaining notes are on the crystal's structure and ground state.", "A real form can lie above another if it is made at high pressure or temperature. DFT can also misrank two forms, as r²SCAN puts rutile above anatase, and hcp Co above bcc.", "With spin–orbit coupling a gap in r²SCAN is usually too narrow, so it needn't be nearer the real one than the gap without."], "caution": "Some of these results are doubtful; see the notes after them.", "values": {"infrared_active_lines": 3, "strongest_line_cm-1": null, "as_calculated_for_the_unstable_structure": {"strongest_line_cm-1": 403, "its_intensity_km_per_mol": 677, "total_intensity_km_per_mol": 1091, "highest_polar_longitudinal_frequency_cm-1": 464, "lines": [{"frequency_cm-1": -72, "symmetry": "T1u", "relative_intensity": 55, "raman_active": false, "kinetic_energy": "K 51%, F 49%"}, {"frequency_cm-1": -64, "symmetry": "T2u", "relative_intensity": null, "raman_active": false, "kinetic_energy": "F 100%"}, {"frequency_cm-1": 90, "symmetry": "T1u", "relative_intensity": 6, "raman_active": false, "kinetic_energy": "F 38%, K 36%, Hg 26%"}, {"frequency_cm-1": 403, "symmetry": "T1u", "relative_intensity": 100, "raman_active": false, "kinetic_energy": "F 94%"}]}}, "structure": {"cell": {"a": 4.518}, "sites": [["K", "1a", 0, 0, 0], ["Hg", "1b", 0.5, 0.5, 0.5], ["F", "3c", 0, 0.5, 0.5]], "relaxed_in": "r²SCAN", "starting_structure": "a calculated one from the Materials Project"}, "ground_state": {"method": "r²SCAN", "program": "dft", "energy_above_hull_meV_per_atom": 57, "magnetic_order": "none"}, "notes_on_the_results": {"notes": ["No line or strength counts as a value, since the structure is unstable.", "The Born charges, as means over directions and each element's atoms, are 1.18 for K, 2.58 for Hg and −1.25 for F. A line's dipole needn't follow from the mean Born charges, since their principal values run from −2.10 to −0.83 for F.", "An imaginary frequency means that in r²SCAN the crystal would distort along that vibration. Moving the atoms along the vibration at 72i cm⁻¹ would lower the space group to P4mm, R3m or Amm2, or further, depending on how its components are combined.", "The remaining notes are on the crystal's structure and ground state.", "The crystal lies 57 meV per atom above another structure of this formula, one from Alexandria in space group Pmma.", "At its size, the gap in r²SCAN is typically 20 to 40% too narrow, by our tests, and can be under half the real one."]}, "run_times": {"this_property": ["r²SCAN DFPT Γ-point phonons, permittivity and Born charges with their ground state (5 atoms, 5×5×5 k-mesh, further k-points of its own for the field's response): 21 s on 4 vCPUs (Intel Xeon)."]}}